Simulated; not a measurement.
{"material": "amorphous SiO₂/largely crystalline HfO₂ with an oxide layer of 50% Dy and 50% Ga", "family": "dipole layers between amorphous silica and largely crystalline hafnia", "design": {"dopant": "Ga", "codopant": "Dy", "share": 50}, "added_cations_1e14_per_cm2": {"Dy": 3.63, "Ga": 3.63}, "method": "Learned potentials made this structure. NEP89 quenched the two films, and PET-MAD relaxed them, and then, with every mass set to 25 u, melted the middle of the stack at 5000 K, held it at 3200 K for 4.5 ps, cooled it to 1400 K in 9 ps and then to 100 K, and relaxed it. r²SCAN in our DFT code at 500 eV (PAW, Γ point, dipole correction) then relaxed it for up to 12 steps, towards 0.12 eV/Å. Atoms tagged 0 stayed where the potentials put them, and those tagged 2 moved as one body. The undoped stacks' and crystalline oxides' values were calculated beforehand in our DFT code, with the same PAW files. A threshold shift is the vacuum step of a blank, which is the same stack with a layer of HfO₂, less this stack's. The learned potential is poor for open 4f shells, so it melted Y in place of Dy, and only the DFT relaxation tells the two apart. There Dy is trivalent, with its 4f electrons held in the core, so their levels are left out of the gap.", "check_against_measurements": "This method missed its check: for six elements, differences between mean shifts were 0.32 V off, where 0.25 was allowed and predicting no change gives 0.44. That supports a large change's direction, and not its size. The other quantities are unchecked. Measured with Dy alone, in other stacks: about −0.25 V from a 1 nm cap, of which an unknown share reached the interface (Van Elshocht et al., Journal of Vacuum Science and Technology B 27, 209, 2009). No measured shift was compared for Ga.", "limits": "There is no silicon channel, gate metal or fixed charge, and the layer was put at the interface by hand. The potentials have no explicit long-range electrostatics. PET-MAD's energies favour large dipoles more than r²SCAN's do, so it probably exaggerates differences between layers. The slab's free faces can set its gap. The melt's height is fixed by an assumed volume for each oxide, which the added thickness mostly repeats.", "note": "This is one small glass. Its step scatters from glass to glass by 0.6 to 1.2 V, depending on the layer, so only the mean of many is a prediction. A state's shares are as our DFT code divides it among the atoms, and another division would give other shares.", "caution": "Some of these results are doubtful; see the notes after them.", "zero_of_the_shifts": "The blank only adds HfO₂ to HfO₂, which should shift nothing, yet its vacuum step lies 0.26 ± 0.05 V from that of the stack with no layer, for an unknown cause. So the zero of these shifts is unsure by about that much, and those from the blank were mostly more negative than the measured ones. This layer's mean shift is negative from the blank and positive from the stack with no layer, so the calculation doesn't show which way it moves a threshold.", "threshold_shift_of_all_cells_V": {"mean": -0.204, "standard_error": 0.069, "cells": 127, "mean_from_the_stack_with_no_layer": 0.061}, "r2SCAN": {"vacuum_step_hafnia_less_silica_eV": -1.524, "slab_gap_eV": 4.174, "highest_filled_state_shares": {"O": 0.94, "Si": 0.0, "Hf": 0.0, "Ga": 0.02, "Dy": 0.03}, "lowest_empty_state_shares": {"O": 0.4, "Si": 0.0, "Hf": 0.59, "Ga": 0.01, "Dy": 0.0}, "threshold_shift_V": -0.098, "largest_force_left_eV_per_angstrom": 0.093, "dopants": {"Dy": {"effective_coordination_number": 5.08, "oxygen_bond_angstrom": 2.263, "share_of_its_oxygens_on_Si": 0.29, "share_of_its_oxygens_on_Hf": 0.53}, "Ga": {"effective_coordination_number": 4.02, "oxygen_bond_angstrom": 1.875, "share_of_its_oxygens_on_Si": 0.27, "share_of_its_oxygens_on_Hf": 0.6}}, "Si_O_Si_bridges": 46, "oxygens_on_one_Si": 5, "O_O_bonds": 0}, "structure_from_the_learned_potentials": {"cell_angstrom": [10.5, 10.5, 29.0], "elements": "O Si O Si O O O Si Si Si Si O O O O O O O Si O O O O O O O O Si Si O O O Si Si Si Si O O O O O Si O Si Si O O Si O O O Si Si Si O O Si O O O O O O O O O O Si Si O O Si O O O O Hf O Hf O Hf O O O O O O O Hf O O O O Hf O Hf Hf Hf Hf Hf O O O O O O O O Hf Hf O O O O O O O O Hf Hf O O Hf O Hf O O Hf O Hf O Hf O O Hf O Hf O Hf Hf O Hf O O O Ga O O O O Dy O Dy O O Dy Dy Ga O O Ga Ga O O", "tags": "11100011011101111000110011011101001011001111000111100000000100000100000112211211111112122112122122112222121111211122211212222222211211212212112211111111111111111111", "positions_angstrom": [[0.219, 7.709, 12.143], [5.87, 1.646, 14.739], [6.725, 2.326, 10.375], [8.991, 2.382, 6.462], [5.299, 9.043, 7.361], [9.316, 6.219, 5.376], [4.209, 1.846, 14.892], [9.414, 1.04, 11.392], [4.609, 7.704, 7.944], [2.193, 4.924, 11.451], [6.978, 2.56, 11.984], [1.467, 9.933, 9.966], [9.418, 9.768, 7.723], [3.042, 3.883, 12.312], [7.243, 5.264, 9.953], [3.038, 6.354, 11.374], [4.407, 5.152, 9.589], [3.86, 3.095, 8.249], [1.38, 1.75, 6.821], [6.755, 5.609, 5.368], [6.343, 0.18, 15.169], [4.604, 7.704, 9.578], [10.026, 8.776, 5.375], [5.055, 3.831, 6.11], [7.09, 4.166, 12.376], [8.89, 1.064, 9.869], [8.08, 2.36, 7.816], [4.464, 6.431, 10.589], [10.084, 6.331, 11.385], [1.472, 9.972, 12.431], [10.437, 7.407, 7.574], [8.38, 1.836, 12.355], [5.292, 5.45, 6.042], [2.692, 6.386, 6.393], [2.483, 0.618, 9.512], [8.342, 5.941, 9.002], [5.725, 6.368, 11.646], [9.758, 5.786, 9.869], [0.071, 2.704, 6.734], [8.96, 0.892, 5.758], [2.012, 4.326, 9.934], [1.703, 1.076, 12.161], [8.553, 6.27, 12.063], [0.506, 9.207, 11.235], [9.948, 10.167, 6.225], [8.339, 5.241, 7.561], [8.464, 3.611, 5.543], [7.541, 1.538, 9.126], [9.595, 9.993, 11.799], [1.86, 1.743, 13.656], [5.954, 2.006, 13.117], [4.161, 2.634, 6.727], [5.199, 0.071, 7.876], [8.218, 5.172, 5.942], [0.951, 0.298, 6.223], [2.693, 2.35, 6.056], [10.4, 7.28, 5.943], [2.547, 5.174, 7.486], [3.906, 0.121, 8.854], [10.259, 8.366, 10.0], [8.208, 7.57, 8.842], [5.4, 6.366, 7.409], [3.919, 6.022, 5.359], [6.625, 0.3, 8.584], [1.715, 1.569, 8.384], [2.807, 1.341, 10.973], [4.995, 1.237, 6.75], [9.597, 8.398, 8.573], [3.162, 4.442, 8.814], [3.12, 7.67, 7.287], [1.366, 6.71, 5.541], [7.142, 5.581, 11.539], [2.365, 0.783, 18.702], [1.825, 9.745, 23.637], [1.826, 6.247, 23.641], [1.975, 10.368, 16.238], [4.044, 4.538, 19.531], [1.823, 2.744, 23.637], [3.886, 6.152, 15.978], [0.085, 6.227, 19.993], [4.154, 1.109, 19.539], [2.937, 6.262, 19.929], [2.949, 2.838, 19.895], [5.536, 6.255, 19.931], [0.058, 2.812, 19.951], [4.23, 4.497, 21.628], [2.46, 8.394, 18.69], [9.479, 4.502, 21.626], [2.975, 7.996, 23.213], [4.985, 9.751, 19.879], [0.152, 9.811, 19.932], [9.483, 7.995, 21.628], [8.111, 9.652, 19.523], [2.972, 0.995, 23.21], [6.75, 0.998, 21.824], [1.499, 6.431, 18.493], [0.389, 9.745, 22.108], [5.64, 6.246, 22.112], [4.205, 7.881, 19.525], [9.252, 8.08, 19.563], [9.476, 1.001, 21.625], [1.505, 4.497, 21.823], [9.516, 9.749, 23.576], [9.514, 2.749, 23.577], [4.394, 7.615, 14.88], [9.518, 6.247, 23.583], [10.491, 8.01, 17.969], [6.216, 5.901, 15.843], [1.141, 9.761, 18.017], [9.205, 4.526, 19.345], [6.754, 4.498, 21.822], [9.285, 9.938, 15.529], [8.078, 2.778, 19.417], [2.55, 4.574, 18.138], [4.226, 0.996, 21.627], [7.077, 6.246, 23.64], [4.267, 9.748, 23.585], [6.593, 2.776, 15.686], [6.581, 2.727, 17.917], [8.221, 0.997, 23.209], [10.407, 1.038, 17.85], [4.267, 6.244, 23.581], [8.226, 7.996, 23.212], [1.51, 7.996, 21.821], [2.972, 4.494, 23.211], [7.073, 2.749, 23.639], [6.757, 7.995, 21.823], [5.636, 2.748, 22.111], [7.076, 9.745, 23.638], [9.048, 0.922, 19.389], [9.778, 3.188, 15.25], [5.638, 9.746, 22.112], [7.009, 8.316, 16.823], [4.709, 1.52, 17.591], [0.387, 2.747, 22.108], [5.324, 4.458, 17.945], [8.224, 4.497, 23.211], [1.501, 0.996, 21.821], [1.471, 2.78, 18.515], [0.389, 6.248, 22.112], [5.491, 2.678, 19.866], [6.527, 6.164, 17.891], [4.232, 8.002, 21.63], [4.263, 2.746, 23.58], [8.141, 6.392, 19.169], [3.137, 3.099, 13.925], [9.647, 6.038, 15.075], [7.84, 4.45, 17.533], [0.338, 1.763, 11.564], [1.816, 2.519, 16.473], [8.042, 4.524, 15.221], [1.971, 6.562, 16.497], [0.821, 4.725, 15.731], [0.674, 5.247, 11.977], [3.011, 4.582, 14.986], [9.416, 8.045, 14.178], [0.168, 1.23, 15.464], [6.191, 7.775, 15.175], [7.643, 0.955, 17.69], [7.419, 7.946, 13.925], [7.618, 10.066, 16.411], [3.239, 1.235, 16.428], [0.119, 4.579, 17.919], [4.641, 7.059, 17.7]]}, "structure_after_r2SCAN": {"cell_angstrom": [10.5, 10.5, 29.0], "elements": "O Si O Si O O O Si Si Si Si O O O O O O O Si O O O O O O O O Si Si O O O Si Si Si Si O O O O O Si O Si Si O O Si O O O Si Si Si O O Si O O O O O O O O O O Si Si O O Si O O O O Hf O Hf O Hf O O O O O O O Hf O O O O Hf O Hf Hf Hf Hf Hf O O O O O O O O Hf Hf O O O O O O O O Hf Hf O O Hf O Hf O O Hf O Hf O Hf O O Hf O Hf O Hf Hf O Hf O O O Ga O O O O Dy O Dy O O Dy Dy Ga O O Ga Ga O O", "tags": "11100011011101111000110011011101001011001111000111100000000100000100000112211211111112122112122122112222121111211122211212222222211211212212112211111111111111111111", "positions_angstrom": [[0.254, 7.718, 12.098], [5.733, 1.862, 14.48], [6.766, 2.408, 10.265], [8.991, 2.382, 6.462], [5.299, 9.043, 7.361], [9.316, 6.219, 5.376], [4.093, 2.09, 14.61], [9.363, 0.991, 11.359], [4.609, 7.704, 7.944], [2.163, 4.978, 11.372], [6.967, 2.59, 11.869], [1.529, 9.88, 9.953], [9.418, 9.768, 7.723], [3.118, 3.93, 12.093], [7.207, 5.288, 9.919], [2.965, 6.434, 11.313], [4.384, 5.161, 9.608], [3.86, 3.095, 8.249], [1.38, 1.75, 6.821], [6.755, 5.609, 5.368], [6.159, 0.405, 14.985], [4.614, 7.716, 9.573], [10.026, 8.776, 5.375], [5.055, 3.831, 6.11], [7.088, 4.185, 12.327], [8.821, 0.916, 9.856], [8.08, 2.36, 7.816], [4.423, 6.459, 10.583], [10.055, 6.331, 11.434], [1.468, 10.05, 12.407], [10.437, 7.407, 7.574], [8.35, 1.845, 12.295], [5.292, 5.45, 6.042], [2.692, 6.386, 6.393], [2.488, 0.608, 9.488], [8.342, 5.941, 9.002], [5.676, 6.361, 11.652], [9.738, 5.804, 9.91], [0.071, 2.704, 6.734], [8.96, 0.892, 5.758], [1.938, 4.396, 9.862], [1.669, 1.148, 12.066], [8.501, 6.261, 12.074], [0.545, 9.225, 11.217], [9.948, 10.167, 6.225], [8.339, 5.241, 7.561], [8.464, 3.611, 5.543], [7.543, 1.524, 9.092], [9.6, 9.982, 11.892], [1.726, 1.987, 13.459], [5.842, 2.014, 12.846], [4.161, 2.634, 6.727], [5.199, 0.071, 7.876], [8.218, 5.172, 5.942], [0.951, 0.298, 6.223], [2.693, 2.35, 6.056], [10.4, 7.28, 5.943], [2.547, 5.174, 7.486], [3.906, 0.121, 8.854], [10.198, 8.464, 10.009], [8.208, 7.57, 8.842], [5.4, 6.366, 7.409], [3.919, 6.022, 5.359], [6.625, 0.3, 8.584], [1.715, 1.569, 8.384], [2.791, 1.381, 10.909], [4.995, 1.237, 6.75], [9.597, 8.398, 8.573], [3.162, 4.442, 8.814], [3.12, 7.67, 7.287], [1.366, 6.71, 5.541], [7.098, 5.601, 11.493], [2.294, 1.214, 18.131], [1.692, 10.212, 23.133], [1.694, 6.714, 23.137], [1.787, 10.732, 15.776], [3.925, 4.996, 19.019], [1.691, 3.212, 23.133], [3.771, 6.626, 15.467], [-0.03, 6.682, 19.49], [4.037, 1.567, 19.062], [2.819, 6.722, 19.419], [2.821, 3.281, 19.383], [5.409, 6.722, 19.425], [-0.058, 3.278, 19.464], [4.098, 4.965, 21.124], [2.322, 8.852, 18.2], [9.347, 4.97, 21.122], [2.843, 8.463, 22.709], [4.86, 10.204, 19.39], [0.029, 10.264, 19.441], [9.351, 8.462, 21.124], [8.014, 10.092, 18.987], [2.84, 1.463, 22.706], [6.618, 1.465, 21.32], [1.384, 6.877, 17.983], [0.257, 10.212, 21.604], [5.508, 6.714, 21.608], [4.074, 8.338, 19.014], [9.119, 8.504, 19.064], [9.344, 1.469, 21.121], [1.372, 4.965, 21.319], [9.384, 10.216, 23.072], [9.382, 3.217, 23.073], [4.306, 8.089, 14.371], [9.385, 6.714, 23.079], [10.347, 8.429, 17.466], [6.091, 6.321, 15.325], [0.966, 10.17, 17.535], [9.087, 4.982, 18.842], [6.622, 4.966, 21.318], [9.186, 10.345, 15.3], [7.962, 3.253, 18.961], [2.433, 5.03, 17.638], [4.094, 1.464, 21.123], [6.945, 6.714, 23.136], [4.135, 10.215, 23.081], [6.494, 3.08, 15.269], [6.462, 3.182, 17.468], [8.089, 1.465, 22.705], [10.317, 1.541, 17.403], [4.135, 6.712, 23.077], [8.094, 8.463, 22.708], [1.377, 8.464, 21.317], [2.84, 4.962, 22.707], [6.941, 3.216, 23.134], [6.625, 8.463, 21.319], [5.504, 3.215, 21.607], [6.943, 10.213, 23.134], [8.942, 1.401, 18.921], [9.661, 3.62, 14.82], [5.505, 10.213, 21.608], [6.945, 8.614, 16.45], [4.646, 1.94, 17.159], [0.255, 3.215, 21.604], [5.204, 4.901, 17.442], [8.092, 4.965, 22.707], [1.369, 1.464, 21.317], [1.346, 3.245, 18.012], [0.257, 6.715, 21.608], [5.364, 3.149, 19.394], [6.427, 6.624, 17.38], [4.1, 8.47, 21.126], [4.131, 3.214, 23.076], [8.014, 6.822, 18.707], [3.005, 3.351, 13.781], [9.497, 6.45, 14.756], [7.724, 4.894, 17.044], [0.285, 1.73, 11.396], [1.738, 2.93, 15.991], [7.92, 4.914, 14.74], [1.855, 7.024, 15.993], [0.696, 5.172, 15.23], [0.665, 5.246, 12.02], [2.909, 4.998, 14.566], [9.372, 8.504, 13.963], [0.007, 1.66, 15.063], [6.097, 8.223, 14.7], [7.545, 1.411, 17.294], [7.399, 8.454, 13.544], [7.515, 10.409, 16.169], [3.075, 1.533, 16.119], [0.011, 5.008, 17.422], [4.509, 7.504, 17.194]]}, "notes_on_the_results": {"known_limit": "Where our DFT code holds a lanthanide's 4f shell in the core, it uses pslibrary's PAW files with an added f projector. That projector was set by agreement with VASP, so a repeat in VASP isn't wholly independent. "}, "run_times": ["melt and quench of 2 cells with the learned potential PET-MAD, 64 runs (164 atoms): 2,379 to 7,115 s each on 4 vCPUs (AMD EPYC, Intel Xeon).", "r²SCAN relaxation in our DFT code, 128 runs (164 atoms): 133 to 1,207 s each on 16 vCPUs (AMD EPYC, Intel Xeon).", "HSE06 single point in our DFT code, 4 runs (164 atoms): 446 to 975 s each on 16 vCPUs (AMD EPYC, Intel Xeon)."]}